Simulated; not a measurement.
{"material": "amorphous C₆₉H₃₁ at 1.988 g/cm³", "nominal_atomic_percent": {"C": 69.0, "H": 31.0}, "how_its_cells_were_made": "Learned potentials (NEPs) cooled 6 melts of about 129 atoms (starting temperature 4000 K) at 35 K/ps, at the stated density. Of several coolings of each, the amorphous one of lowest energy was annealed by the learned potential PET-MAD. The amorphous ones were 6 from NEP89. VASP, in r²SCAN+rVV10 without spin, then relaxed each glass's atoms at 0 K. Springs hindered gas molecules from forming while it was hot. The density is an input. So fast a quench leaves far more dangling bonds than a real film has, and the composition may really crystallise or unmix.", "cell": "Number 5 of 6. One cell's values scatter about the glass's.", "atoms_in_the_cell": {"C": 89, "H": 40}, "structure": {"method": "A learned potential's quench, last relaxed in r²SCAN+rVV10 by our DFT code.", "cubic_cell_side_angstrom": 9.749, "positions_angstrom": {"C": [[8.91, 6.39, 3.17], [3.21, 4.52, 4.99], [1.56, 7.79, 6.1], [3.15, 8.91, 1.2], [8.52, 7.77, 1.16], [0.51, 3.33, 1.15], [5.29, 0.34, 0.57], [7.93, 8.79, 6.29], [2.42, 7.61, 7.33], [0.22, 1.12, 4.31], [2.7, 7.29, 2.93], [8.92, 9.72, 6.23], [8.87, 8.29, 8.44], [8.38, 2.66, 3.3], [1.77, 4.47, 4.43], [8.21, 6.68, 1.95], [1.2, 2.78, 7.54], [9.21, 4.36, 8.15], [8.12, 7.8, 9.55], [0.91, 8.34, 1.76], [5.04, 5.74, 0.38], [4.0, 9.69, 0.41], [4.72, 4.65, 1.21], [0.86, 2.38, 2.17], [1.77, 8.92, 0.85], [8.41, 3.39, 4.65], [9.73, 1.99, 3.16], [6.95, 4.57, 2.15], [3.36, 1.25, 7.56], [7.46, 0.75, 4.6], [7.5, 1.4, 3.23], [5.62, 8.9, 5.36], [5.9, 1.32, 6.51], [6.19, 3.68, 7.61], [6.85, 1.74, 5.62], [1.29, 0.81, 6.48], [8.28, 7.71, 7.15], [0.17, 9.25, 8.41], [4.12, 6.28, 9.18], [3.02, 1.62, 3.31], [2.55, 4.5, 0.04], [6.93, 4.09, 6.45], [7.9, 1.83, 8.56], [2.71, 1.36, 4.59], [5.64, 4.09, 2.16], [1.35, 7.35, 2.65], [1.43, 1.05, 5.1], [5.15, 0.07, 6.27], [5.83, 7.9, 8.56], [7.34, 3.1, 5.6], [1.1, 5.67, 7.05], [0.25, 0.12, 7.12], [6.65, 2.63, 8.6], [7.16, 5.84, 1.56], [1.3, 3.79, 0.04], [1.11, 0.02, 9.52], [1.21, 6.41, 5.78], [9.29, 8.82, 1.82], [2.87, 5.66, 9.01], [6.77, 7.31, 9.41], [8.98, 3.89, 1.23], [6.31, 6.32, 0.55], [8.1, 3.69, 2.24], [1.08, 5.81, 4.59], [3.58, 8.19, 2.39], [3.83, 9.64, 6.94], [0.49, 6.55, 3.44], [4.2, 2.27, 8.19], [2.11, 1.65, 7.31], [4.13, 2.38, 2.73], [0.66, 3.57, 8.51], [4.82, 8.27, 3.09], [3.57, 8.26, 7.65], [5.58, 2.26, 7.63], [7.08, 1.06, 1.98], [4.87, 7.85, 4.59], [5.95, 8.82, 2.59], [3.28, 2.82, 1.68], [8.89, 0.68, 5.01], [1.9, 6.43, 8.12], [9.39, 5.48, 7.44], [7.06, 9.02, 5.07], [6.14, 0.07, 1.64], [3.48, 4.01, 0.99], [2.21, 2.05, 2.2], [8.27, 6.32, 6.96], [5.27, 3.03, 3.03], [4.51, 7.5, 8.49], [7.12, 5.59, 6.24]], "H": [[7.43, 8.26, 4.39], [8.34, 5.81, 3.86], [5.36, 6.87, 4.69], [2.03, 8.31, 5.27], [0.58, 0.83, 0.29], [9.33, 3.13, 5.16], [1.88, 0.55, 8.99], [1.25, 3.63, 4.89], [8.98, 8.88, 2.86], [3.53, 1.46, 5.28], [8.59, 2.08, 9.36], [0.65, 8.32, 6.31], [6.26, 2.86, 9.59], [3.52, 0.33, 9.29], [8.25, 4.11, 8.54], [3.73, 3.23, 7.97], [6.13, 8.77, 8.01], [1.81, 4.25, 3.36], [3.59, 3.53, 5.22], [9.16, 0.04, 1.36], [5.68, 1.01, 9.58], [3.27, 5.11, 5.9], [7.66, 0.77, 8.64], [5.82, 2.87, 3.94], [3.12, 9.52, 6.13], [0.56, 2.85, 6.66], [6.85, 8.64, 3.11], [6.19, 6.06, 6.59], [3.91, 4.96, 4.27], [4.23, 2.21, 9.27], [8.43, 1.96, 7.62], [8.5, 4.45, 4.49], [1.53, 4.7, 6.91], [7.31, 1.79, 1.21], [5.55, 4.43, 8.06], [3.87, 7.73, 4.97], [3.03, 6.6, 3.68], [8.75, 4.68, 0.53], [1.17, 6.85, 8.84], [7.15, 5.8, 5.16]]}}, "density": {"method": "It's an input.", "g_per_cm3": 1.99}, "pressure": {"method": "The static pressure at that density, in r²SCAN+rVV10 by our DFT code.", "known_error": "It was within 1.5 GPa of VASP's in 19 films. It depends on the quench, and isn't a prediction of a deposited film's stress.", "gpa": 7.4}, "thermal_conductivity": {"method": "Calculated by the harmonic theory of Allen and Feldman, in r²SCAN+rVV10 without spin, by our plane-wave PAW DFT code. That relaxed the cell's atoms again at its volume, to 0.003 eV/Å, and found its force constants by perturbation theory, at 500 eV and the k-point (¼, ¼, ¼). They were interpolated to 4×4×4 wavevectors. The long-ranged forces of the Born charges are left out in this cell, where the filled and empty levels at that k-point, which may be a defect's, lie within 0.5 eV, and the levels there are smeared by 0.05 eV. A mode's diffusivity sums its couplings to the others by the heat flux, and we gave that sum's delta function a Gaussian's standard deviation of 2.6 meV, which is four spacings of the lower half of the modes. The modes have Bose–Einstein statistics, and the structure is frozen at every temperature. Anharmonicity, the long free paths of sound waves, any electrons' heat and a film's interfaces are left out.", "known_error": "It failed its check, and can read far too low. For 17 films of silicon nitride, silicon and carbon at room temperature, it gave a median 0.7 of the measured value, and 0.4 to 1.0 for eight in ten. It told them apart no better than one constant does. Hydrogenated silicon came out at a third of the measured value, and a bulk diamond-like carbon at under a tenth. Three carbon films read 0.8 to 1.5 at room temperature, and 0.4 to 0.9 at 100 K.", "at_300_k_w_per_m_k": 1.31, "along_x_y_and_z_at_300_k_w_per_m_k": [1.67, 1.06, 1.2], "by_temperature_w_per_m_k": {"100 K": 0.403, "150 K": 0.674, "200 K": 0.92, "250 K": 1.13, "300 K": 1.31, "400 K": 1.58, "500 K": 1.76, "600 K": 1.89}}, "run_times": ["r²SCAN+rVV10 relaxation, perturbation theory and Allen–Feldman sums in our DFT code (129 atoms): 488 s on 16 vCPUs (AMD EPYC)."]}